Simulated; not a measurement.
{"step": "Ta(NH3)Br5* → Ta(NH2)Br5* + H*", "face": "ε-TaN(10-11)", "about": "Part of a network of reactions for the thermal atomic layer deposition of TaN on itself. The slab was cut from the crystal at rev-vdW-DF2's lattice (a = 5.210, c = 2.913 Å), and is 9.2 Å thick, with its lowest 58% of atoms held and N outermost. In rev-vdW-DF2 it had the lowest surface energy of 12 endings with the film's own formula, of 4 low-index faces that aren't polar, each in its smallest cell. In rev-vdW-DF2's tests of this slab with Cl, CO and an adatom, a finer k-mesh than the energies' moved an energy of adsorption by up to 0.02 eV (0.7%), a wider cell (where the site was the same) by 0.006 eV (0.3%), and more held layers by 0.03 eV (1.1%), where the percentages are of those energies' mean size. Vibrations are taken on a rigid slab, so by the reduced mass the stretch of a bond to one of its N, other than H's, can be a quarter or more too low. The film is taken to be this form of the crystal, though it may grow in another, or be amorphous.", "method": "Plane-wave PAW DFT in our DFT code. rev-vdW-DF2 made the structures and vibrations, from starts that learned potentials proposed, and r²SCAN+rVV10, optB88-vdW and RPBE are single points on those structures. optB88-vdW is close kin to rev-vdW-DF2, so their agreement shows little, and RPBE has no dispersion, so it binds large fragments too weakly. A star marks what is adsorbed. Each fragment is alone in its cell on a clean face, where a film that grows is crowded and rough. Energies are electronic, with no zero-point energy unless they say so. The slab is Ta48N48, with its lowest 56 atoms held, in a cell of 1.12 nm² by 27.5 Å, with a dipole correction. Its k-mesh is 2×2 shifted for structures and 3×3 shifted for energies, which are extrapolated from a Gaussian smearing of 0.2 eV. Each energy had a search for lower electronic states. rev-vdW-DF2's also tested for a magnet, and the other methods have spin only where it found one. Wavenumbers are with the slab held still, so by the reduced mass the stretch of a bond to one of its atoms is too low, by up to about half where that atom is much the lighter. Reactants and products are each at their lowest found, and apart, from runs that aren't among those timed here. Atoms count as bonded within 1.22 times the sum of their covalent radii plus 0.1 Å, and hollows of different stacking aren't told apart.", "search": "The learned potential PET-MAD began 18 scans and 40 guesses with the bonds half made, and refined the lowest, which it also tried at 24 other places. Another learned potential climbed from 32 copies of the lowest tops. DFT tried 2 of the lowest paths, and a lower one may exist. Moves between sites and conformers are taken to be faster than the step. One calculator jumped between all these structures, which is the likely cause of any warning on its trajectory's energy.", "known_errors": ["Against 15 barriers of small molecules on Ru, Rh, Ir and NiAl, derived from measurements (three are those of functionals that match molecular beams, one of them RPBE), the mean absolute error was 0.41 eV (46% of the mean size) in rev-vdW-DF2, 0.50 (55%) in r²SCAN+rVV10, 0.35 (39%) in optB88-vdW and 0.16 (18%) in RPBE. On average rev-vdW-DF2 put the 7 from the gas 0.56 eV (77%) too low, the 5 splittings on the surface 0.29 eV (31%) too low and the 3 recombinations 0.28 eV (22%) too high. In rev-vdW-DF2, 29 differences between them of over 0.2 eV (0.87 on average) were 58% off, and 86% had the right sign. So rev-vdW-DF2 missed our pass mark (0.2 eV and 25%, with differences under 50% off and 85% right in sign). RPBE met it. Trends between faces are barely tested. No measured case had a halogen, a precursor or a large ligand, or was on Mo or a silicide.", "In all 26 whole reactions that were checked against tabulated enthalpies (of metal halides, carbonyls and RuO₄), all four methods put the way from the gaseous precursor to the film too far uphill, by a mean 1.6 to 1.9 eV a molecule (47% to 57% of the mean size). Their spread doesn't show this error, and how it's shared among the steps is unknown.", "A random 162 steps were searched again on PET-MAD alone, about three times as hard and from another seed. In rev-vdW-DF2 its top was over 0.1 eV lower (about 14% of a typical barrier) in 24, and that much higher in 11. Only 10 of the lower ones were converged saddles that lead to the products, and those were at most 0.5 eV lower.", "As a test of the program alone, VASP made r²SCAN+rVV10 single points on the same structures for 1099 steps of smaller fragments without spin. Its barriers differed from our DFT code's by a mean 0.004 eV (0.6% of their mean size), and by at most 0.03."], "outcome": "The top is a saddle that was converged on DFT's forces, with a negative curvature along its mode. DFT relaxations from its two sides gave the structures before and after it. Those could stop at 0.05 eV/Å, so either may be a shelf and no true minimum.", "top_above_the_reactants_eV": {"rev-vdW-DF2": 0.34, "r²SCAN+rVV10": 0.32, "optB88-vdW": 0.36, "RPBE": 0.03, "range": "0.33 eV, 126% of their mean size (0.04 eV without RPBE)"}, "reaction_energy_eV": {"rev-vdW-DF2": -1.27, "r²SCAN+rVV10": -1.52, "optB88-vdW": -1.31, "RPBE": -1.24, "range": "0.28 eV, 21% of their mean size (0.25 eV without RPBE)", "signs": "agree"}, "rates": {"about": "By transition-state theory, at kT/h over the highest in free energy of the top and the two sides, with no tunnelling, diffusion or count of equivalent paths. Where two fragments meet, a constant is per site, and is to be multiplied by both coverages. The adsorbate's atoms vibrate harmonically on a rigid slab, with imaginary modes and those under 50 cm⁻¹ raised to that, which understates the entropy of what is loosely bound.", "°C": [200, 300, 400], "forward": {"rev-vdW-DF2_zero_point_change_to_the_top_eV": -0.18, "rev-vdW-DF2_prefactor_over_the_top_at_300_°C_per_s": "3.0e+12", "log10_rate_constant_per_s": {"rev-vdW-DF2": [10.8, 11.1, 11.3], "r²SCAN+rVV10": [11.0, 11.2, 11.5], "optB88-vdW": [10.6, 10.9, 11.2], "RPBE": [13.0, 13.1, 13.1], "range": [2.4, 2.2, 1.9], "range_without_RPBE": [0.4, 0.3, 0.3]}}, "backward": {"rev-vdW-DF2_zero_point_change_to_the_top_eV": -0.01, "rev-vdW-DF2_prefactor_over_the_top_at_300_°C_per_s": "2.1e+12", "log10_rate_constant_per_s": {"rev-vdW-DF2": [-4.7, -1.7, 0.4], "r²SCAN+rVV10": [-7.2, -3.8, -1.4], "optB88-vdW": [-5.3, -2.2, -0.1], "RPBE": [-2.1, 0.6, 2.4], "range": [5.1, 4.4, 3.8], "range_without_RPBE": [2.5, 2.1, 1.8]}}}, "in_rev-vdW-DF2": {"apart": {"Ta(NH3)Br5*": "Ta to 1 Ta; Br to 1 Ta; Br to 2 Ta", "Ta(NH2)Br5*": "Br to 1 Ta; Br to 2 Ta (×2)", "H*": "H to 2 Ta"}, "along_the_path": {"before": {"eV_against_the_top_on_the_structures_mesh": -0.29, "parting_N7–H9_Å": 1.05, "bonded": "Br to 1 Ta; Br to 2 Ta"}, "top": {"eV_against_the_top_on_the_structures_mesh": 0.0, "parting_N7–H9_Å": 1.34, "bonded": "Br to 1 Ta; Br to 2 Ta; H to 1 N"}, "after": {"eV_against_the_top_on_the_structures_mesh": -0.24, "parting_N7–H9_Å": 2.03, "bonded": "Br to 1 Ta; Br to 2 Ta; H to 1 N"}}, "at_the_top": {"bonds_to_the_slab_Å": {"Br4–Ta(s)": [2.62], "Br5–Ta(s)": [2.67, 3.09], "H9–N(s)": [1.25]}, "own_bonds_Å": {"Ta1–Br2": 2.46, "Ta1–Br3": 2.44, "Ta1–Br4": 2.78, "Ta1–Br5": 2.87, "Ta1–Br6": 2.47, "Ta1–N7": 2.1, "N7–H9": 1.34}, "bader_charge_e": -0.41, "bader_charges_e": {"Ta1": 2.08, "Br2": -0.45, "Br3": -0.44, "Br4": -0.56, "Br5": -0.58, "Br6": -0.47, "N7": -1.19}, "work_function_eV": {"clean": 4.28, "with_it": 4.7}, "d_band_centre_of_the_bonded_atoms_when_clean_eV": 0.84, "moment_of_the_cell_μB": 0.43, "largest_move_of_a_slab_atom_Å": 0.08, "wavenumbers_cm-1": "1092i 13 22 29 37 45 52 69 74 78 86 93 97 111 155 164 205 233 237 249 328 438 604 707 788 1287 1362 1471 3244 3382", "structure_Å": "Ta1 0.00 0.00 3.60; Br2 0.66 2.02 4.83; Br3 1.17 -1.59 5.03; Br4 -0.79 -2.16 2.05; Br5 -1.13 1.75 1.63; Br6 -2.35 -0.06 4.36; N7 1.58 0.16 2.23; H8 2.49 0.01 2.69; H9 1.60 -0.63 1.15; H10 1.64 1.07 1.74; Ta(s) -0.15 -2.19 -0.49; Ta(s) -2.37 0.39 -0.86; Ta(s) -0.10 2.98 -0.51; N(s) 1.57 -1.19 0.03"}}, "run_times": ["a search for a fragment's poses with the learned potential PET-MAD (106 atoms): 769 s on 16 vCPUs (Intel Xeon).", "a search for a step's saddles with the learned potential PET-MAD (106 atoms): 1,563 s on 16 vCPUs (Intel Xeon).", "rev-vdW-DF2 search for a saddle and its ends in our DFT code, with the learned potential PET-MAD choosing the steps, 2 runs (106 atoms): 979 to 1,581 s each on 16 vCPUs (AMD EPYC).", "rev-vdW-DF2 relaxation of a slab in our DFT code (96 atoms): 72 s on 16 vCPUs (AMD EPYC).", "rev-vdW-DF2 single point on a slab in our DFT code, with a search for lower electronic states, 2 runs (96 atoms): 88 to 674 s each on 16 vCPUs (AMD EPYC, Intel Xeon).", "r²SCAN+rVV10 single point on a slab in our DFT code, with a search for lower electronic states (96 atoms): 280 s on 16 vCPUs (AMD EPYC).", "optB88-vdW single point on a slab in our DFT code, with a search for lower electronic states (96 atoms): 127 s on 16 vCPUs (Intel Xeon).", "RPBE single point on a slab in our DFT code, with a search for lower electronic states (96 atoms): 103 s on 16 vCPUs (Intel Xeon).", "searches for saddles and their ends with a learned potential, and not DFT (106 atoms): 41 s on one shared H100.", "rev-vdW-DF2 single point on a slab in our DFT code, with a search for lower electronic states (106 atoms): 706 s on 32 vCPUs (Intel Xeon).", "r²SCAN+rVV10 single point on a slab in our DFT code, with a search for lower electronic states (106 atoms): 1,526 s on 32 vCPUs (Intel Xeon).", "optB88-vdW single point on a slab in our DFT code, with a search for lower electronic states (106 atoms): 418 s on 32 vCPUs (Intel Xeon).", "RPBE single point on a slab in our DFT code, with a search for lower electronic states (106 atoms): 1,370 s on 32 vCPUs (Intel Xeon).", "rev-vdW-DF2 force constants of an adsorbate by finite differences in our DFT code, 2 runs (106 atoms): 1,238 to 1,352 s each on 16 vCPUs (AMD EPYC)."]}